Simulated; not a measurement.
{"formula": "FeRh3Ga4", "space_group": "P4/mmm", "property": "magnetic ground state among collinear orders", "method": {"name": "r²SCAN", "program": "dft", "known_error": "On metals of V to Ni other than oxides and halides in our tests, it told rightly whether a magnet has a net moment or is an antiferromagnet in 82 of 96, made strong magnets' net moments 14% too large on average, and gave moments to 13 of 22 that have no magnetic order. Its competing phases and elements may have used any of our builds. Put on one zero, their energies agreed within 0.13 meV per atom in nine of ten, but about one magnetic run in fifty ended in another state."}, "notes": ["The moments are spins alone, and a site's is that within a sphere whose radius is about 0.4 of its atom's shortest bond.", "r²SCAN puts the magnetic metals Cr, Fe and Co too low in energy beside many of their compounds, so one that has been made can seem unstable, most of all where that element is among its competing phases.", "Plain r²SCAN's moments in the antiferromagnetic metals that we tested were about right where the measured ones are large, but 1 to 2 μB too high where those are about 2 μB or less. Plain r²SCAN also gives moments, small or large, to many metals that have no magnetic order."], "caution": "Some of these results are doubtful; see the notes after them.", "values": {"magnetic_order": "antiferromagnetic", "kind_of_order_is_decided_in_this_method": true, "net_moment_μB_per_formula_unit": 0.0, "site_moments_μB": {"Fe": [2.45, -2.45]}, "list_of_orders": [{"order": "the ground state's order (spins opposed in half of the Fe–Fe pairs at 2.95 Å, all at 4.17 Å and all at 12.31 Å)", "energy_meV_per_magnetic_atom": -62}, {"order": "spins opposed in half of the Fe–Fe pairs at 2.95 Å, all at 4.17 Å and none at 12.31 Å", "energy_meV_per_magnetic_atom": -61}, {"order": "spins opposed in half of the Fe–Fe pairs at 2.95 Å, all at 4.17 Å and half at 12.31 Å", "energy_meV_per_magnetic_atom": -47}, {"order": "spins opposed in 1/4 of the Fe–Fe pairs at 2.95 Å, half at 4.17 Å and all at 12.31 Å", "energy_meV_per_magnetic_atom": -28}, {"order": "spins opposed in all of the Fe–Fe pairs at 2.95 Å, none at 4.17 Å and none at 12.31 Å", "energy_meV_per_magnetic_atom": -12.8}, {"order": "parallel spins", "energy_meV_per_magnetic_atom": 0}]}, "structure": {"cell": {"a": 2.965, "c": 12.155}, "sites": [["Fe", "1a", 0, 0, 0], ["Rh", "1b", 0, 0, 0.5], ["Rh", "2g", 0, 0, 0.2499], ["Ga", "2h", 0.5, 0.5, 0.1217], ["Ga", "2h", 0.5, 0.5, 0.3736]], "relaxed_in": "r²SCAN", "starting_structure": "a calculated one from the Alexandria database"}, "ground_state": {"method": "r²SCAN", "program": "dft", "energy_above_hull_meV_per_atom": 55}, "notes_on_the_results": {"notes": ["By their coarse meshes of k-points, the list's energies can be several meV off.", "Spins are opposed in half of the Fe–Fe pairs at 2.96 Å and in all at 4.19 Å. The spins form alternating (101) layers, 2.9 Å apart.", "This is the lowest state found from ten collinear starts. The list's distances and energies, per Fe, are from rougher runs with fewer k-points, on the structure relaxed from parallel spins. With the two compared states relaxed and with the full k-points, this state lies 75 meV per Fe below parallel spins. The list leaves out further states, from −16.9 up.", "In its magnetic order, a distortion strains the crystal by up to 0.6%, which is averaged out in the structure that is given."]}}